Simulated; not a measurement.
{"formula": "NaCdAuTe2", "space_group": "Pccm", "property": "band gap", "method": {"name": "HSE06, without phonons or spin–orbit coupling, but for the values that name the coupling", "program": "dft", "known_error": "In our tests on 150 semiconductors to which it gave 1 to 4 eV, HSE06 missed the measured gap by 0.3 eV on average, and was up to about 1 eV too narrow in ionic ones."}, "notes": ["The change that spin–orbit coupling makes to the gap is from HSE06 made self-consistent with it.", "In our tests on 16 gaps under 4 eV, HSE06 with the coupling was 0.2 eV narrower than measured on average, and it can be 1 eV narrower in an ionic crystal.", "Coordinates of k are in the reciprocal axes of the conventional cell."], "values": {"band_gap_eV": 1.83, "gap_type": "indirect", "valence_top_at": "zone-boundary point k = (0, 0.5, 0)", "conduction_bottom_at": "Γ", "least_direct_gap_eV": 1.93, "least_direct_gap_at": "Γ", "band_gap_with_spin_orbit_eV": 1.53, "least_direct_gap_with_spin_orbit_eV": 1.76}, "structure": {"cell": {"a": 5.243, "b": 7.357, "c": 7.686}, "sites": [["Na", "2e", 0, 0, 0.25], ["Cd", "2h", 0.5, 0.5, 0.25], ["Au", "2d", 0.5, 0, 0], ["Te", "4q", 0.2182, 0.2928, 0]], "relaxed_in": "r²SCAN+rVV10", "starting_structure": "a calculated one from the Alexandria database"}, "ground_state": {"method": "r²SCAN+rVV10", "program": "dft", "energy_above_hull_meV_per_atom": 42, "band_gap_eV": 1.45, "band_gap_with_spin_orbit_eV": 1.18, "magnetic_order": "none"}, "run_times": {"this_property": ["HSE06 single point with band energies (10 atoms, 54 k-points, bands at 6 k-points): 29 s on 16 vCPUs (Intel Xeon).", "HSE06 single point (10 atoms, 16 k-points): 10 s on 16 vCPUs (Intel Xeon).", "HSE06+SOC single point (10 atoms, 16 k-points): 42 s on 16 vCPUs (AMD EPYC).", "Together these used 22 vCPU-minutes."]}}